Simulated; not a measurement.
{"formula": "MgRuSn", "space_group": "Imma", "property": "plasma frequency and Fermi velocity", "method": {"name": "r²SCAN", "program": "The DFT code and BoltzTraP2 26.3.1", "known_error": "In our tests on 28 metals, its plasma frequencies missed the measured ones by 13% in the median and were mostly too high, most of all in the magnets Fe and FeSn, at 1.7 and 2.6 times the measured."}, "notes": ["BoltzTraP2 interpolated the bands from 5832 irreducible k-points. The sums over the Fermi surface are at 300 K, without spin–orbit coupling. The plasma frequency is Drude's, unscreened. All electrons are taken to have one mean free path λ, which isn't calculated. Correlations that make electrons heavier are left out."], "values": {"plasma_frequency_eV": 4.23, "rms_fermi_velocity_1e5_m_per_s": 5.84, "resistivity_times_mean_free_path_1e-16_ohm_m2": 17.3, "lowest_plasma_frequency_eV": 3.62, "highest_plasma_frequency_eV": 4.69, "resistivity_times_mean_free_path_along_best_axis_1e-16_ohm_m2": 15.4, "resistivity_times_mean_free_path_along_worst_axis_1e-16_ohm_m2": 19.8}, "structure": {"cell": {"a": 6.001, "b": 6.418, "c": 6.271}, "sites": [["Mg", "4a", 0, 0, 0], ["Ru", "4c", 0.25, 0.25, 0.25], ["Sn", "4b", 0, 0, 0.5]], "relaxed_in": "r²SCAN", "starting_structure": "a calculated one from the Alexandria database"}, "ground_state": {"method": "r²SCAN", "program": "dft", "energy_above_hull_meV_per_atom": 55, "magnetic_order": "none"}, "notes_on_the_results": {"notes": ["The plasma frequency is 4.69 eV along c, 4.30 along b and 3.62 along a, with a root mean square of 4.23. On their own k-mesh, these sums have 0.40 states per eV and atom at the Fermi level.", "The resistivity times λ is 15.4 × 10⁻¹⁶ Ω m² along c, 17.2 along b and 19.8 along a, with a harmonic mean of 17.3.", "The remaining notes are on the crystal's structure and ground state.", "The crystal lies 55 meV per atom above another structure of this formula, one from OQMD in space group P4/nmm."]}, "run_times": {"this_property": ["r²SCAN single point with band energies (6 atoms, 432 k-points, bands at 125 k-points): 20 s on 4 vCPUs (Intel Xeon).", "r²SCAN single point with band energies, 10 runs (6 atoms, 432 k-points): from 6 s (bands at 729 k-points) to 38 s (bands at 1,944 k-points) on 16 vCPUs, summing to 2.7 min.", "BoltzTraP2, band interpolation and Boltzmann transport, 4 runs (6 atoms, 5 bands): from 8 s (125 irreducible k-points) to 23 s (1,879 irreducible k-points) on 4 vCPUs (AMD EPYC), summing to 51 s.", "BoltzTraP2, band interpolation and Boltzmann transport (6 atoms, 5 bands, 5,832 irreducible k-points): 97 s on 32 vCPUs (Intel Xeon).", "Together these used 1.7 vCPU-hours."]}}